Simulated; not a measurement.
{"formula": "BaS", "space_group": "Fm-3m", "property": "the elastic constants, and the bulk, shear and Young's moduli", "method": {"name": "small strains, starting from the crystal as relaxed in LAK", "program": "VASP 6.6.1", "run_in": "LAK", "as_run": ["VASP strained the relaxed crystal, in LAK."], "in_general": "The cell is strained slightly along each independent direction, its atoms are relaxed, and the elastic constants are read from the stresses, in the ground state's own method and magnetic order. The moduli are Hill's means for a dense polycrystal at 0 K. They say how a perfect crystal gives at first, and nothing of when it yields or breaks. Our DFT code, VASP or ABINIT gives the forces and stresses, and our own scripts fit the constants to them. Outside our DFT code they also relax the atoms, and they correct VASP's stress for its cutoff."}, "notes": ["VASP strained the relaxed crystal, in LAK."], "values": {"bulk_modulus_in_GPa": 46, "shear_modulus_in_GPa": 27, "Young's_modulus_in_GPa": 67}, "structure": {"cell": {"a": 6.476}, "sites": [["Ba", "4a", 0, 0, 0], ["S", "4b", 0.5, 0.5, 0.5]], "relaxed_in": "LAK", "starting_structure": "a measured one from the Crystallography Open Database"}, "notes_on_the_results": {"notes": ["Elastic constants in GPa (atoms relaxed under strains of about 1%): C₁₁ = 99.4, C₁₂ = 19.0, C₄₄ = 20.1.", "A polycrystal, by Hill's mean: bulk modulus 45.8 GPa, shear modulus 26.7 GPa, Young's modulus 67.0 GPa, Poisson's ratio 0.26."]}, "run_times": {"this_calculation": ["The learned potential PET-OMat, finite-difference Hessian to precondition DFT's relaxation, 2 runs (2 atoms): 1 s each on 4 vCPUs (AMD EPYC).", "VASP, LAK relaxation in a fixed cell for the elastic constants, 2 runs (2 atoms, 7×7×7 k-mesh, 1 step): 39 to 42 s each on 4 vCPUs (AMD EPYC).", "Together these used 5.5 vCPU-minutes."]}}